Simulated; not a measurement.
{"material": "amorphous Ge₂₁Sn₁₂Se₆₇", "family": "selector and phase-change alloys", "design": {"base": "Se", "second": "Ge", "second_percent": 21, "third": "Sn", "third_percent": 12, "fourth": null, "fourth_percent": 0}, "nominal_atomic_percent": {"Ge": 21.0, "Se": 67.0, "Sn": 12.0}, "method": "One cell of this glass, which learned potentials quenched from the melt and DFT then relaxed. One cell's values scatter about the glass's. The melts were cooled under a load, which was chosen to bring six trial glasses near their measured densities. So fast a quench leaves more disorder than a real glass has, and the composition may really crystallise or unmix. VASP then calculated the cells in r²SCAN+rVV10 at one k-point, without spin. A cell counts as relaxed if no force is over 0.15 eV/Å. A learned potential proposes how the ions follow a strain or a field, and directions in which it slides are pinned. That can leave one cell's modulus a fifth too high. The moduli are Voigt's averages, an upper bound. Neighbours are counted within 0.4 Å of the sum of their covalent radii but not across four-membered rings, and their means are over the atoms. The mean bond length averages each kind of bond's median. The formation energy is from the elements' crystals and molecules, whose runs had their own cutoff and k-meshes, with no correction. The electrons' responses are plain r²SCAN's. The spectrum is of independent electrons on a finer mesh, with the empty bands raised by HSE06's shift. Tauc's line is fitted where α is 100,000 to 400,000 per cm. The index is at 1550 nm, from that spectrum alone. The index leaves out the defects' absorption, below the Tauc gap or under 0.25 eV in r²SCAN. A nearly gapless cell's index can be a fifth from the others'.", "check_against_measurements": {"summary": "Against measurements on chalcogenide films and glasses, this method's mean error, and its root-mean-square error in a change, were: density 3% low and 4% (32 cases, and 1 with no value); Young's modulus 14% low and 20% (32 cases); index 7% high and 11% (18 cases); dielectric constant κ 4% high and 24% (8 cases, and 2 with no value); Tauc gap 22% low and 29% (27 cases). Over amorphous materials of all sorts, they were 1% high and 2% for 50 bond lengths, and 1% high and 13% for 53 coordination numbers. Between like materials the Tauc gap did no better than predicting no change. There were too few cases to judge dielectric constant κ. No formation energy or thermal conductivity was compared.", "properties": {"density": {"bar": "met", "least_change_taken_as_resolved": "10%"}, "Young's modulus": {"bar": "missed, with an error in a change of 20%, against a bar of 13% and 44% for predicting no change", "least_change_taken_as_resolved": "22%"}, "refractive index": {"bar": "missed, with an error in a change of 11%, against a bar of 3.5% and 22% for predicting no change", "least_change_taken_as_resolved": "13%"}, "mean bond length": {"bar": "missed, with an error in a change of 2.7% among films, against a bar of 2% and 22% for predicting no change", "least_change_taken_as_resolved": "4%"}, "mean coordination number": {"bar": "missed, with an error in a change of 13% (15% among films), against a bar of 10% and 69% for predicting no change", "least_change_taken_as_resolved": "17%"}}, "failed": {"Tauc gap, between like materials": "an error in a change of 29%, against a bar of 9% and 24% for predicting no change"}}, "atoms_in_the_cell": {"Ge": 21, "Se": 67, "Sn": 12}, "density_g_per_cm3": 4.532, "youngs_modulus_gpa": 17.66, "mean_coordination": 2.64, "mean_bond_length_angstrom": 2.45, "formation_energy_ev_per_atom": -0.227, "bulk_modulus_gpa": 14.219, "shear_modulus_gpa": 6.829, "failures": [], "structure_from_the_learned_potential": {"cubic_cell_side_angstrom": 14.39, "positions_angstrom": {"Ge": [[14.179, 12.36, 13.151], [3.582, 0.61, 2.755], [2.821, 7.237, 9.682], [4.195, 3.048, 7.322], [9.132, 1.831, 12.467], [9.433, 8.944, 14.239], [1.63, 1.316, 7.378], [13.123, 4.232, 2.188], [2.5, 5.354, 12.031], [6.993, 14.006, 10.899], [12.204, 7.444, 8.009], [9.834, 5.558, 8.475], [9.964, 0.039, 4.629], [3.654, 8.218, 1.582], [5.096, 3.834, 3.926], [7.667, 11.02, 9.326], [5.625, 6.81, 4.319], [6.743, 13.392, 3.58], [13.41, 9.463, 5.125], [12.041, 11.045, 8.196], [10.666, 2.683, 6.149]], "Se": [[3.421, 7.699, 7.465], [5.954, 9.506, 9.987], [10.323, 7.053, 6.66], [9.316, 2.305, 4.236], [14.103, 7.64, 6.578], [12.404, 13.026, 11.731], [9.987, 0.487, 14.194], [12.713, 3.878, 5.823], [13.77, 2.484, 12.886], [7.035, 7.118, 6.139], [6.549, 13.082, 8.817], [11.376, 0.428, 6.519], [3.563, 11.803, 7.804], [8.145, 13.086, 5.433], [5.647, 2.291, 5.587], [14.202, 12.105, 8.035], [12.405, 2.017, 2.456], [3.62, 9.961, 14.316], [1.058, 4.357, 1.941], [12.189, 5.359, 4.092], [4.697, 10.795, 6.03], [12.058, 5.555, 9.432], [9.145, 7.761, 1.94], [12.106, 9.181, 9.617], [14.329, 1.516, 9.075], [5.258, 4.919, 8.166], [9.528, 11.45, 10.738], [3.618, 5.586, 4.562], [9.109, 3.427, 7.797], [10.495, 12.694, 8.968], [4.526, 6.229, 0.64], [10.449, 3.65, 11.729], [12.338, 5.782, 0.584], [11.049, 13.38, 2.856], [8.932, 0.847, 10.36], [7.147, 9.06, 13.545], [1.71, 12.928, 11.849], [3.738, 1.026, 8.498], [11.509, 10.601, 5.952], [13.951, 13.426, 0.822], [10.654, 7.77, 12.573], [4.353, 2.732, 1.978], [7.359, 0.83, 2.224], [12.657, 9.077, 2.957], [1.537, 7.866, 2.453], [1.468, 5.325, 9.883], [1.821, 9.291, 10.376], [4.502, 13.515, 4.363], [7.025, 5.138, 3.333], [6.881, 11.657, 1.953], [1.385, 1.091, 3.658], [5.399, 1.292, 11.421], [1.173, 14.144, 5.561], [13.882, 10.009, 13.63], [5.398, 8.865, 3.133], [3.197, 3.31, 12.819], [7.853, 4.871, 14.067], [1.207, 6.496, 13.643], [8.446, 10.145, 7.343], [10.465, 10.991, 0.187], [7.122, 12.487, 12.715], [1.974, 3.505, 6.557], [6.704, 1.93, 13.267], [8.181, 6.591, 9.781], [4.421, 6.776, 11.437], [3.667, 14.002, 0.553], [1.024, 10.701, 5.022]], "Sn": [[1.731, 8.889, 12.938], [12.477, 1.078, 0.093], [1.442, 2.313, 0.213], [9.723, 11.019, 2.779], [1.775, 9.92, 7.491], [6.251, 13.773, 0.385], [6.068, 9.073, 7.447], [6.424, 4.683, 10.559], [14.297, 13.587, 10.137], [6.97, 7.038, 0.733], [0.543, 10.319, 2.106], [10.254, 5.456, 13.562]]}}, "structure_relaxed_by_dft": {"cubic_cell_side_angstrom": 14.454, "positions_angstrom": {"Ge": [[14.225, 12.357, 13.202], [3.586, 0.547, 2.776], [2.932, 7.208, 9.78], [4.296, 3.04, 7.303], [9.079, 1.856, 12.464], [9.394, 8.985, 14.346], [1.744, 1.241, 7.344], [13.119, 4.236, 2.133], [2.492, 5.285, 12.126], [6.88, 14.052, 10.975], [12.267, 7.583, 8.166], [9.93, 5.615, 8.505], [10.041, 0.12, 4.596], [3.598, 8.241, 1.546], [5.12, 3.853, 3.912], [7.724, 11.09, 9.396], [5.601, 6.877, 4.306], [6.782, 13.596, 3.631], [13.53, 9.595, 5.136], [12.151, 11.173, 8.253], [10.822, 2.733, 6.14]], "Se": [[3.461, 7.646, 7.526], [6.096, 9.468, 10.07], [10.446, 7.189, 6.745], [9.471, 2.414, 4.213], [14.21, 7.829, 6.727], [12.52, 13.035, 11.704], [9.942, 0.52, 14.211], [12.818, 4.014, 5.828], [13.819, 2.444, 12.939], [7.084, 7.17, 6.071], [6.448, 13.076, 8.899], [11.504, 0.454, 6.466], [3.563, 11.626, 8.016], [8.197, 13.346, 5.495], [5.89, 2.448, 5.612], [14.384, 12.086, 8.095], [12.521, 1.972, 2.394], [3.553, 9.994, 14.35], [0.977, 4.464, 1.931], [12.205, 5.384, 4.036], [4.77, 10.832, 6.205], [12.137, 5.67, 9.539], [9.155, 7.757, 1.958], [12.163, 9.344, 9.737], [0.114, 1.452, 9.123], [5.266, 4.927, 8.242], [9.589, 11.642, 10.778], [3.626, 5.599, 4.567], [9.303, 3.446, 7.847], [10.57, 12.819, 8.974], [4.492, 6.247, 0.644], [10.356, 3.71, 11.734], [12.319, 5.757, 0.49], [11.026, 13.457, 2.807], [8.807, 0.851, 10.374], [7.091, 9.111, 13.707], [1.771, 12.868, 11.966], [3.886, 0.976, 8.423], [11.661, 10.761, 5.984], [13.853, 13.399, 0.799], [10.585, 7.836, 12.622], [4.27, 2.73, 2.029], [7.404, 0.948, 2.25], [12.735, 9.179, 2.998], [1.466, 7.928, 2.399], [1.473, 5.376, 9.951], [2.087, 9.343, 10.475], [4.564, 13.697, 4.484], [7.016, 5.225, 3.274], [6.921, 11.816, 2.038], [1.322, 0.815, 3.572], [5.31, 1.307, 11.495], [1.193, 14.101, 5.605], [13.916, 10.0, 13.705], [5.328, 8.921, 3.12], [3.073, 3.223, 12.938], [7.766, 4.94, 14.031], [1.2, 6.482, 13.708], [8.525, 10.262, 7.388], [10.452, 11.022, 0.249], [6.935, 12.49, 12.75], [2.088, 3.408, 6.445], [6.649, 1.921, 13.331], [8.195, 6.648, 9.698], [4.484, 6.667, 11.552], [3.75, 13.992, 0.6], [1.19, 10.648, 5.048]], "Sn": [[1.688, 8.86, 12.977], [12.455, 1.045, 0.016], [1.328, 2.29, 0.37], [9.672, 11.115, 2.825], [1.788, 9.794, 7.47], [6.339, 13.901, 0.393], [6.217, 9.082, 7.516], [6.569, 4.65, 10.576], [0.045, 13.598, 10.202], [6.938, 7.049, 0.797], [0.548, 10.392, 2.014], [10.185, 5.508, 13.592]]}}, "run_times": ["melt and quench on a learned NEP in LAMMPS, and an anneal on PET-MAD-S 1.6, 6 runs (100 atoms): 901 to 938 s each on 4 vCPUs (AMD EPYC).", "r²SCAN+rVV10 relaxation in VASP, 6 runs (100 atoms): 411 to 2,035 s each on 16 vCPUs (AMD EPYC).", "r²SCAN response to a field in VASP, 4 runs (100 atoms): 1,287 to 2,552 s each on 16 vCPUs (AMD EPYC).", "r²SCAN+rVV10 force constants in VASP, 4 runs (100 atoms): 500 to 876 s each on 16 vCPUs (AMD EPYC).", "r²SCAN+rVV10 elastic constants in VASP, 6 runs (100 atoms): 690 to 1,706 s each on 16 vCPUs (AMD EPYC, Intel Xeon).", "HSE06 levels in VASP, 4 runs (100 atoms): 242 to 1,123 s each on 16 vCPUs (AMD EPYC).", "r²SCAN optical spectrum in VASP, 4 runs (100 atoms): 397 to 886 s each on 16 vCPUs (AMD EPYC, Intel Xeon)."]}